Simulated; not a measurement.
{"formula": "Sr2MnSnSe5", "space_group": "Cmc2_1", "property": "band gap and magnetic moments under pressure", "method": {"name": "r²SCAN+rVV10, from cells of slightly less and more volume with the shape and atoms relaxed, at 0 K", "program": "dft", "known_error": "In our tests of r²SCAN on nine mostly stiff crystals without moments, the gap's dE/d ln V was on average 1.0 eV from the measured one and its dE/dP 7 meV per GPa, though a soft crystal's error per GPa can be many times that, and those tests say nothing of a magnet's slopes."}, "notes": ["The slopes leave out spin–orbit coupling, which can change them.", "The remaining notes are on the crystal's structure and ground state.", "r²SCAN+rVV10 can choose the wrong magnetic order, or give one to a crystal that really has none."], "caution": "The crystal's structure or ground state is in some doubt; see the notes after the results.", "structure": {"cell": {"a": 4.113, "b": 17.933, "c": 12.961}, "sites": [["Sr", "4a", 0, 0.096, 0], ["Sr", "4a", 0, 0.1267, 0.3644], ["Mn", "4a", 0, 0.4375, 0.2294], ["Sn", "4a", 0, 0.2203, 0.6429], ["Se", "4a", 0, 0.0686, 0.619], ["Se", "4a", 0, 0.2701, 0.9977], ["Se", "4a", 0, 0.2987, 0.2863], ["Se", "4a", 0, 0.3658, 0.6744], ["Se", "4a", 0, 0.4977, 0.8952]], "relaxed_in": "r²SCAN+rVV10", "starting_structure": "a calculated one from the Alexandria database"}, "values": {"gap_slope_with_pressure_meV_per_GPa": -46.2, "gap_slope_with_log_volume_eV": 1.73, "least_direct_gap_slope_with_log_volume_eV": 1.92, "log_moment_slope_with_log_volume": 0.12, "hydrostatic_bulk_modulus_GPa": 37.5}, "ground_state": {"method": "r²SCAN+rVV10", "program": "dft", "energy_above_hull_meV_per_atom": 43, "band_gap_eV": 0.29, "band_gap_with_spin_orbit_eV": 0.25, "magnetic_order": "antiferromagnetic"}, "notes_on_the_results": {"notes": ["With 1% less and more volume (steps of 0.01 in ln V), and the shape and atoms relaxed, in the same magnetic order, the pressure changes by +0.38 and −0.37 GPa, which is a bulk modulus of 37.5 GPa. Each 1% of volume changes a by 0.17%, b by 0.21% and c by 0.62%.", "The r²SCAN+rVV10 gap changes by −17 meV when squeezed and by +17 meV when stretched, so dE/d ln V is 1.73 eV and dE/dP is −46.2 meV per GPa.", "The least direct gap changes by −19 meV when squeezed and by +19 meV when stretched, so its dE/d ln V is 1.92 eV and its dE/dP is −51.1 meV per GPa.", "The integral of the spin density's size, which is 0.54 μB per atom, changes by −0.12% when squeezed and by +0.12% when stretched, so d ln m/d ln V is 0.12.", "The remaining notes are on the crystal's structure and ground state.", "The crystal's relaxation moved far from the starting structure.", "The ground state's band edges weren't searched for again with spin–orbit coupling, so its gap with that may be too wide.", "Calculated moments can open a gap as narrow as this crystal's in one that is really a metal, as r²SCAN's do in TaSe₂, though a real gap may also be wider."]}, "run_times": {"this_property": ["r²SCAN+rVV10 relaxation in a fixed cell, 7 runs (36 atoms, 48 k-points, spin-polarised): from 2.6 min (1 step) to 8.2 min (8 steps) on 16 vCPUs (Intel Xeon), summing to 39 min.", "r²SCAN+rVV10 single point with band energies, 3 runs (36 atoms, 48 k-points, bands at 80 k-points, spin-polarised): 5.8 to 12 min each on 16 vCPUs (Intel Xeon), summing to 25 min.", "Together these used 17 vCPU-hours."]}}